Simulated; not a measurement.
{"formula": "K2Sm2IrO7", "space_group": "R-3c", "property": "band gap", "method": {"name": "HSE06, without phonons or spin–orbit coupling", "program": "our DFT code", "known_error": "In our one test on a magnet of a 4d or 5d metal HSE06's gap was about 2 eV wider than the measured one, and in 44 magnetic insulators of 3d metals it missed by 0.7 eV on average."}, "notes": ["Whether the gap is direct is judged in the zone of the magnetic cell, which is twice as large as the crystal's primitive cell and folds its bands.", "Real 4f levels can lie within the gap, and absorb light below it.", "Spin–orbit coupling, which is left out, may change this gap.", "The remaining notes are on the crystal's structure and ground state.", "Sm is calculated as trivalent, with its 4f electrons held in the core, so their moment and levels are left out. Its PAW file is pslibrary's, regenerated with an added f projector that was set by agreement with VASP.", "Sm's empty 4f level may really lie below the conduction band, and narrow the gap.", "The ground state's values with spin–orbit coupling are our DFT code's without it, plus the changes that VASP finds in r²SCAN, since our DFT code can't add it with our PAW files that hold 4f electrons in the core.", "The magnetic orders were compared without spin–orbit coupling, which is strong on Ir, and can change which is lowest.", "r²SCAN can choose the wrong magnetic order, or give one to a crystal that really has none."], "structure": {"cell": {"a": 5.635, "c": 37.738}, "sites": [["K", "12c", 0, 0, 0.0869], ["Sm", "12c", 0, 0, 0.191], ["Ir", "6b", 0, 0, 0], ["O", "6a", 0, 0, 0.25], ["O", "36f", 0.0121, 0.4226, 0.1938]], "relaxed_in": "r²SCAN", "starting_structure": "a calculated one from the Materials Project"}, "values": {"band_gap_eV": 1.95, "gap_type": "indirect", "least_direct_gap_eV": 2.01, "band_gap_with_spin_orbit_eV": null}, "ground_state": {"method": "r²SCAN", "program": "our DFT code", "energy_above_hull_meV_per_atom": 0, "band_gap_eV": 0.96, "band_gap_with_spin_orbit_eV": 0.88, "magnetic_order_without_4f_moments": "antiferromagnetic"}, "notes_on_the_results": {"notes": ["HSE06 with spin–orbit coupling isn't set up here for magnets. The change that the coupling makes in VASP's r²SCAN would leave a gap of 1.86 eV, but what it does to this partly filled shell there needn't hold in HSE06."]}, "run_times": {"this_property": ["Our DFT code, HSE06 single point with band energies (48 atoms, 12 k-points, bands at 9 k-points, spin-polarised): 18 min on 32 vCPUs (AMD EPYC)."]}}